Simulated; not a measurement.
{"formula": "MgZn2N2", "space_group": "P-3m1", "property": "point defect", "of": {"defect": "C on N's site"}, "method": {"name": "r²SCAN supercell at one k-point, searched from several starting structures in PBEsol, corrected for its size, and set against HSE06's band edges", "program": "VASP 6.6.1, with our DFT code for the band edges and the permittivity, and pydefect 0.10.1 for the correction", "known_error": "Twenty-four acceptors' levels were 0.26 eV from measured ones on average, and mostly too deep; formation energies were 0.5 eV off for Schottky and Frenkel pairs, nearly all in halides, and a like calculation of neutral oxygen vacancies was 0.8 eV off."}, "notes": ["Charges from +1 to −1 were calculated, in a supercell of 90 atoms whose images lie 9.9 Å apart. There, at one mean-value k-point, away from Γ, VASP relaxed eight defect structures with PBEsol, and then, with r²SCAN, the best at each charge that the defect held. A relaxation stops, often at its first step in the second functional, once it is predicted to gain under 4 meV more in the first or 8 meV in the second, and that gain is counted. One that runs out of steps may have up to 50 meV left. The size correction (after Kumagai and Oba) uses a static permittivity of 18 to 59 by axis.", "Only the nearest neighbours are listed, so longer bonds may be left out."], "caution": "Some of these results are doubtful; see the notes after them.", "values": {"host_band_gap_eV": 1.45, "stable_charges": [0, -1], "further_charges_may_be_stable": true, "transition_levels": [{"charges": "0/-1", "above_valence_band_eV": null, "below_conduction_band_eV": null}], "formation_energy_with_fermi_level_at_valence_band_top_eV": {"0": null, "-1": 4.88}, "formation_energy_with_fermi_level_in_mid_gap_eV": 4.16, "growth_for_these_energies": {"chemical_potentials_from_elements_at_0_K_eV": {"C": -1.24, "N": -0.07}, "in_equilibrium_with": ["the phases into which the crystal would decompose, in its place", "elemental Zn", "solid Zn₃N₂ from the Materials Project", "solid Mg₃Zn₃N₄ from our own calculations", "solid MgCN₂ from the Materials Project"]}}, "structure": {"cell": {"a": 3.309, "c": 5.73}, "sites": [["Mg", "1a", 0, 0, 0], ["Zn", "2d", "1/3", "2/3", 0.3476], ["N", "2d", "1/3", "2/3", 0.7665]], "relaxed_in": "r²SCAN", "starting_structure": "a calculated one from the Alexandria database"}, "ground_state": {"method": "r²SCAN", "program": "our DFT code", "energy_above_hull_meV_per_atom": 30, "magnetic_order": "none"}, "notes_on_the_results": {"notes": ["Aligned by the mean electrostatic potential, HSE06's valence-band top lies 0.64 eV below r²SCAN's, and its conduction-band bottom 0.10 eV above r²SCAN's, whose gap is 0.71 eV with the supercell's settings. Unless it is said below, a deep level stays put while those edges move, so its depth changes by that edge's shift.", "The level (0/−1) isn't settled: at a charge of 0, the search for a trapped hole found only one that has at most a quarter of its orbital on any one atom, and whose depth this method can't give. Such a carrier can still be a small polaron that one atom shares with its neighbours. By r²SCAN or r²SCAN+rVV10, with the self-interaction taken out, most that we examined had over two thirds of their orbital on seven atoms. It isn't known whether the defect can turn positive.", "At a charge of −1, it has 4 Zn at 1.98 to 2.21 Å and 3 Mg at 2.37 Å, where N had 4 Zn at 2.02 to 2.40 Å and 3 Mg at 2.33 Å.", "By these energies the crystal can't form from N₂ at 1000 K and 1 bar (−1.03 eV for N), so, of the growths that its competing phases allow, the one that needs the least of that gas is taken, whether or not it is the best. These energies put the crystal 30 meV per atom above its competing phases of other formulas, so it is taken as level with them, which narrows the chemical potentials' range or fixes them.", "These further numbers aren't settled. A state at a charge of 0 isn't counted, since a carrier might trap itself more deeply. If it is counted, then by r²SCAN's own states, at +1, 0 and −1, (0/−1) lies 0.61 eV below the conduction-band bottom. The formation energy in mid-gap is then 4.04 eV, under the conditions of growth that favour the defect most. At a charge of 0 the search for a trapped hole found one that is bound by 0.59 eV, but only 18% of it lies on its leading atom. The distortion that traps the hole costs 0.39 eV, so that its light would peak at 0.47 eV.", "These numbers aren't settled, and are only for information. With the Fermi level at the valence-band top, the formation energy came out at 4.87 eV or less at a charge of 0. A bound isn't a run's energy, but that of the next charge with a weakly bound carrier added.", "The remaining notes are on the crystal's structure and ground state.", "At its size, the gap in r²SCAN is typically 20 to 40% too narrow, by our tests, and can be under half the real one."]}, "run_times": {"this_property": ["Our DFT code, r²SCAN single point (5 atoms, 196 k-points): 4 s on 4 vCPUs (AMD EPYC).", "Our DFT code, HSE06 single point (5 atoms, 320 k-points): 12 s on 16 vCPUs (AMD EPYC).", "Our DFT code, r²SCAN single point with band energies (5 atoms, 375 k-points, bands at 4 k-points): 5 s on 4 vCPUs (AMD EPYC).", "Our DFT code, r²SCAN DFPT Γ-point phonons, permittivity and Born charges with their ground state (5 atoms, 847 k-points, further k-points of its own for the field's response): 34 s on 4 vCPUs (Intel Xeon 6975P-C).", "pydefect, finite-size charge corrections, 13 runs: 2 to 3 s each on 4 vCPUs (AMD EPYC), summing to 31 s.", "Its runs, timed or not, include those on the perfect crystal, and any on an element, but not those behind its hull of competing phases."]}}